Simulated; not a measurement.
{"formula": "Y2ScTe", "space_group": "Amm2", "property": "relaxed structure and formation energy", "method": {"name": "r²SCAN+rVV10", "program": "dft"}, "notes": ["A learned potential took the relaxation's first steps, and DFT finished it. No distortion of lower symmetry was looked for, except any that an order of spins or orbitals brings, so the crystal may be unstable against one.", "The values with spin–orbit coupling rest on a further run, with no atom moved. All the others leave it out.", "The hull is built from a list of measured and predicted phases of these elements, in the same method. Most of those were relaxed by a learned potential and then loosely by DFT, which in a few left the potential's cell as it was.", "In our tests the cohesive energies of 22 transition metals missed by 0.4 eV per atom on average, and a compound carries its elements' errors in proportion.", "The states at the Fermi level are averaged over about 0.1 eV.", "A label such as Y1 counts that element's sites, in the structure's order.", "The formation energy is relative to hcp Y (ferromagnetic in r²SCAN+rVV10, unlike the real metal; the moments lower that metal by about 40 meV per Y atom), hcp Sc (ferromagnetic in r²SCAN+rVV10, unlike the real metal; the moments lower that metal by about 40 meV per Sc atom) and trigonal Te.", "Our list of phases has no other structure of this formula, so none was compared."], "structure": {"cell": {"a": 4.684, "b": 3.952, "c": 11.82}, "sites": [["Y", "2a", 0, 0, 0], ["Y", "2b", 0.5, 0, 0.306], ["Sc", "2a", 0, 0, 0.7282], ["Te", "2b", 0.5, 0, 0.5808]], "relaxed_in": "r²SCAN+rVV10", "before_relaxation": {"source": "a calculated one from the Alexandria database", "space_group": "Amm2", "cell": {"a": 4.75, "b": 3.937, "c": 11.829}, "sites": [["Y", "2a", 0, 0, 0], ["Y", "2b", 0.5, 0, 0.306], ["Sc", "2a", 0, 0, 0.7279], ["Te", "2b", 0.5, 0, 0.5808]]}}, "values": {"formation_energy_eV_per_atom": -0.717, "energy_above_hull_meV_per_atom": 87, "cohesive_energy_eV_per_atom": 4.57, "band_gap_eV": 0.0, "states_at_fermi_level_per_eV_per_atom": 0.41, "unenhanced_sommerfeld_coefficient_mJ_per_K2_per_mol_of_atoms": 0.98, "density_g_per_cm3": 5.32, "volume_Å3_per_atom": 27.35, "magnetic_order": "none", "formation_energy_with_spin_orbit_eV_per_atom": -0.712, "band_gap_with_spin_orbit_eV": 0.0, "states_at_fermi_level_with_spin_orbit_per_eV_per_atom": 0.42, "dimensions_of_bonding": 3, "is_polar": true, "nearest_neighbours_Å": {"Sc–Te": 2.92, "Y–Sc": 3.2, "Y–Te": 3.21}, "neighbours": {"Y1": "4 Te at 3.21 Å, 3 Sc (1 at 3.21 and 2 at 3.34 Å) and 6 Y (4 at 3.83 and 2 at 3.95 Å)", "Y2": "4 Sc at 3.20 Å, 3 Te (1 at 3.25 and 2 at 3.32 Å) and 6 Y (4 at 3.83 and 2 at 3.95 Å)", "Sc": "2 Te at 2.92 Å and 7 Y (4 at 3.20, 1 at 3.21 and 2 at 3.34 Å)", "Te": "2 Sc at 2.92 Å and 7 Y (4 at 3.21, 1 at 3.25 and 2 at 3.32 Å)"}, "shortest_distances_of_other_pairs_Å": {"Sc–Sc": 3.95}, "lowest_mixture_of_other_formulas": [{"formula": "Y8Te3", "space_group": "C2/m", "share_of_atoms": 0.393, "formation_energy_eV_per_atom": -0.882, "structure_is_from": "the Materials Project"}, {"formula": "Y3Te2", "space_group": "Pnma", "share_of_atoms": 0.357, "formation_energy_eV_per_atom": -1.281, "structure_is_from": "Alexandria"}, {"formula": "Sc", "share_of_atoms": 0.25}], "energy_above_that_mixture_meV_per_atom": 87}, "notes_on_the_results": {"notes": ["Through its 4 Te, Y1 shares edges with 6 Y, and corners with 12 Y (Y–Te–Y 73 to 145°). Through its 3 Te, Y2 shares edges with 2 Y, and corners with 14 Y (Y–Te–Y 73 to 143°). That count leaves out Sc.", "No lower state came from starting with parallel or opposed spins."], "on_the_method": {"known_error": "On compounds with a large volume per atom in our tests, it missed measured formation enthalpies by 0.06 eV per atom and volumes by 1.7% on average. Its competing phases and elements may have used any of our builds. Put on one zero, their energies agreed within 0.13 meV per atom in nine of ten, but about one magnetic run in fifty ended in another state."}}, "run_times": {"relaxation_and_ground_state": ["The learned potential PET-MAD, first guess at the structure, which DFT may not use (4 atoms): 9 s on 4 vCPUs (Intel Xeon).", "r²SCAN+rVV10 single point, 10 runs: from 7 s (4 atoms, 270 k-points, light settings) to 32 s (8 atoms, 162 k-points, spin-polarised, light settings) on 4 vCPUs (AMD EPYC), summing to 2.5 min.", "r²SCAN+rVV10 single point, 2 runs (8 atoms, 192 k-points, spin-polarised, light settings): 20 to 28 s each on 16 vCPUs (AMD EPYC).", "r²SCAN+rVV10 relaxation (4 atoms, 320 k-points, 6 steps): 20 s on 4 vCPUs (AMD EPYC).", "r²SCAN+rVV10 relaxation (4 atoms, 1,920 k-points, 4 steps): 22 s on 16 vCPUs (AMD EPYC).", "r²SCAN+rVV10 single point with band energies (4 atoms, 420 k-points, bands at 318 k-points): 8 s on 16 vCPUs (AMD EPYC).", "r²SCAN+rVV10 single point with density of states (4 atoms, 1,296 k-points): 13 s on 16 vCPUs (AMD EPYC).", "r²SCAN+rVV10+SOC single point with density of states (4 atoms, 1,296 k-points): 48 s on 16 vCPUs (Intel Xeon).", "Together these used 49 vCPU-minutes."]}}